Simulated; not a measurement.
{"formula": "Hg2TeO3", "space_group": "Pma2", "property": "Raman spectrum", "method": {"name": "harmonic modes at Γ, from force constants by displacements in r²SCAN+rVV10, and Born charges and Raman tensors by perturbation theory in r²SCAN, with Placzek's formula for a powder's areas at 532 nm and 300 K, off resonance", "program": "The DFT code, with our own scripts for the modes, their symmetries and their areas", "known_error": "In our tests on 40 insulators, half of 110 measured Raman lines were met within 1.4%, and nine in ten within 7%; none of those crystals had an imaginary mode at Γ."}, "notes": ["Strongest means of largest area. Widths aren't calculated, and a narrow line may stand taller.", "A mode whose frequency is imaginary or zero has no Raman strength.", "Only a few kinds of bond are examined in naming a mode's motion, so it may also stretch others.", "A negative frequency is an imaginary one.", "Stability away from Γ wasn't calculated.", "The values leave out spin–orbit coupling.", "The remaining notes are on the crystal's structure and ground state.", "The gap in r²SCAN+rVV10 is typically 20 to 30% too narrow, by our tests."], "caution": "Some of these results are doubtful; see the notes after them.", "values": {"lines_allowed_by_symmetry": 33, "strongest_line_cm-1": null, "strongest_line_percent_of_area": null, "strongest_line_efficiency_1e-9_per_cm_per_sr": null, "total_efficiency_1e-9_per_cm_per_sr": null, "lines": [{"frequency_cm-1": -25, "symmetry": "B2", "area_percent_of_strongest": null, "kinetic_energy_and_motion": "Te 59%, O 29%; shifts TeO₃ groups"}, {"frequency_cm-1": 13, "symmetry": "B1", "area_percent_of_strongest": null, "kinetic_energy_and_motion": "Hg 79%, O 21%"}, {"frequency_cm-1": 23, "symmetry": "A2", "area_percent_of_strongest": null, "kinetic_energy_and_motion": "Hg 96%"}, {"frequency_cm-1": 43, "symmetry": "B1", "area_percent_of_strongest": null, "kinetic_energy_and_motion": "Hg 85%"}, {"frequency_cm-1": 46, "symmetry": "A2", "area_percent_of_strongest": null, "kinetic_energy_and_motion": "Hg 93%"}, {"frequency_cm-1": 49, "symmetry": "A1", "area_percent_of_strongest": null, "kinetic_energy_and_motion": "Te 47%, Hg 33%, O 20%; shifts TeO₃ groups"}, {"frequency_cm-1": 49, "symmetry": "B2", "area_percent_of_strongest": null, "kinetic_energy_and_motion": "Hg 92%"}, {"frequency_cm-1": 56, "symmetry": "B2", "area_percent_of_strongest": null, "kinetic_energy_and_motion": "Hg 85%"}, {"frequency_cm-1": 61, "symmetry": "A1", "area_percent_of_strongest": null, "kinetic_energy_and_motion": "Hg 96%"}, {"frequency_cm-1": 68, "symmetry": "B1", "area_percent_of_strongest": null, "kinetic_energy_and_motion": "Hg 46%, O 32%, Te 22%"}, {"frequency_cm-1": 96, "symmetry": "A1", "area_percent_of_strongest": null, "kinetic_energy_and_motion": "Te 71%, O 17%; shifts TeO₃ groups"}, {"frequency_cm-1": 97, "symmetry": "A2", "area_percent_of_strongest": null, "kinetic_energy_and_motion": "Te 58%, O 29%; shifts TeO₃ groups"}, {"frequency_cm-1": 141, "symmetry": "B2", "area_percent_of_strongest": null, "kinetic_energy_and_motion": "Te 50%, Hg 33%, O 17%"}, {"frequency_cm-1": 164, "symmetry": "A2", "area_percent_of_strongest": null, "kinetic_energy_and_motion": "Hg 56%, O 41%"}, {"frequency_cm-1": 193, "symmetry": "B1", "area_percent_of_strongest": null, "kinetic_energy_and_motion": "O 97%; turns TeO₃ groups"}, {"frequency_cm-1": 196, "symmetry": "A1", "area_percent_of_strongest": null, "kinetic_energy_and_motion": "Hg 67%, O 24%"}, {"frequency_cm-1": 210, "symmetry": "B1", "area_percent_of_strongest": null, "kinetic_energy_and_motion": "O 52%, Te 31%, Hg 17%; turns TeO₃ groups"}, {"frequency_cm-1": 228, "symmetry": "B2", "area_percent_of_strongest": null, "kinetic_energy_and_motion": "O 62%, Te 33%; bends TeO₃ groups"}, {"frequency_cm-1": 240, "symmetry": "A2", "area_percent_of_strongest": null, "kinetic_energy_and_motion": "O 41%, Hg 38%, Te 20%"}, {"frequency_cm-1": 242, "symmetry": "A1", "area_percent_of_strongest": null, "kinetic_energy_and_motion": "O 54%, Te 27%, Hg 19%"}, {"frequency_cm-1": 245, "symmetry": "A2", "area_percent_of_strongest": null, "kinetic_energy_and_motion": "O 100%; turns TeO₃ groups"}, {"frequency_cm-1": 285, "symmetry": "B2", "area_percent_of_strongest": null, "kinetic_energy_and_motion": "O 99%; bends TeO₃ groups"}, {"frequency_cm-1": 291, "symmetry": "A1", "area_percent_of_strongest": null, "kinetic_energy_and_motion": "O 98%; bends TeO₃ groups"}, {"frequency_cm-1": 400, "symmetry": "B1", "area_percent_of_strongest": null, "kinetic_energy_and_motion": "O 97%; bends TeO₃ groups"}, {"frequency_cm-1": 416, "symmetry": "A2", "area_percent_of_strongest": null, "kinetic_energy_and_motion": "O 96%; bends TeO₃ groups"}, {"frequency_cm-1": 431, "symmetry": "B2", "area_percent_of_strongest": null, "kinetic_energy_and_motion": "O 94%; bends TeO₃ groups"}, {"frequency_cm-1": 433, "symmetry": "A1", "area_percent_of_strongest": null, "kinetic_energy_and_motion": "O 93%; bends TeO₃ groups"}, {"frequency_cm-1": 581, "symmetry": "B1", "area_percent_of_strongest": null, "kinetic_energy_and_motion": "O 87%; stretches Te–O antisymmetrically"}, {"frequency_cm-1": 606, "symmetry": "B2", "area_percent_of_strongest": null, "kinetic_energy_and_motion": "O 94%; stretches Te–O"}, {"frequency_cm-1": 629, "symmetry": "A1", "area_percent_of_strongest": null, "kinetic_energy_and_motion": "O 94%; stretches Te–O"}, {"frequency_cm-1": 668, "symmetry": "A2", "area_percent_of_strongest": null, "kinetic_energy_and_motion": "O 89%; stretches Te–O antisymmetrically"}, {"frequency_cm-1": 721, "symmetry": "B2", "area_percent_of_strongest": null, "kinetic_energy_and_motion": "O 91%; stretches Te–O"}, {"frequency_cm-1": 723, "symmetry": "A1", "area_percent_of_strongest": null, "kinetic_energy_and_motion": "O 91%; stretches Te–O"}], "optical_modes_by_where_symmetry_allows_them": {"Raman": "8A2", "Raman and infrared": "9A1 + 7B1 + 9B2"}, "mean_electronic_permittivity": 4.98}, "structure": {"cell": {"a": 11.258, "b": 5.841, "c": 3.546}, "sites": [["Hg", "4d", 0.0605, 0.1849, 0], ["Te", "2c", 0.25, 0.5612, 0.4166], ["O", "2c", 0.25, 0.2491, 0.5208], ["O", "4d", 0.1244, 0.5339, 0.053]], "relaxed_in": "r²SCAN+rVV10", "starting_structure": "a calculated one from the Materials Project"}, "ground_state": {"method": "r²SCAN+rVV10", "program": "dft", "energy_above_hull_meV_per_atom": 46, "magnetic_order": "none"}, "notes_on_the_results": {"notes": ["Its lines under 50 cm⁻¹ aren't counted among the strongest, in the shares or in the efficiencies. They lie close to the laser's own line, and their areas go nearly as the inverse square of an unsure frequency. As calculated, and in percent of the strongest line above 50 cm⁻¹, those areas are 159 at 13, 16 at 23, 46 at 43, 23 at 46, 7 at 49 and 6 at 49 cm⁻¹.", "By the unsettled areas, the line of largest area above 50 cm⁻¹, at 96 cm⁻¹ and of symmetry A1, has an efficiency of 1388 × 10⁻⁹ per cm and steradian, and 36% of the area of all the transverse lines above 50 cm⁻¹. Together, they have 3815 × 10⁻⁹ per cm and steradian.", "A spectrum might not resolve the strongest and the line at 97.5 cm⁻¹. As one line, they would have an efficiency of 1790 × 10⁻⁹ per cm and steradian, but only vibrations that symmetry makes equal count as one line here.", "No strongest line or area counts as a value, since the structure is unstable as calculated.", "In the vibration at 96 cm⁻¹, with the largest move of an atom taken as 0.1 Å, the first-order changes of length include +0.03 Å for Hg–O (2.17 Å long) and +0.04 Å for Hg–Hg (2.55 Å long).", "For the three strongest lines above 50 cm⁻¹ by the unsettled areas, the sites with at least 15% of the kinetic energy are: Te (71%) in the A1 line at 96 cm⁻¹; O2 (87%) in the A1 line at 433 cm⁻¹; O1 (74%) and O2 (17%) in the A1 line at 723 cm⁻¹. An element's sites are numbered in the structure's order.", "With a least direct gap of only 2.65 eV in r²SCAN+rVV10, the Raman strengths are rough, and in our test a gap of 1.2 eV gave ZnO the wrong strongest line. They grow fast as a gap narrows, so any error in the gap shows in them, and a laser of 2.33 eV that is near the real gap, or above it, gives other strengths, by resonance.", "An imaginary frequency means that in r²SCAN+rVV10 the crystal would distort along that vibration. Moving the atoms along the vibration at 25i cm⁻¹ would lower the space group to Pm.", "Polar modes are given at their transverse frequencies, with only the Raman area that is scattered within about 15 cm⁻¹ of those. Their longitudinal and oblique waves scatter at other frequencies, up to 735 cm⁻¹, and are left out of the lines, the total and the shares.", "The remaining notes are on the crystal's structure and ground state.", "The crystal lies 46 meV per atom above another structure of this formula, one built by analogy with a form of Hg₂SeO₃, in space group Ibam."]}, "run_times": {"this_property": ["r²SCAN+rVV10 finite-difference Γ-point phonons with their ground state (12 atoms, 64 k-points): 71 s on 16 vCPUs (AMD EPYC).", "r²SCAN DFPT permittivity and Born charges with their ground state (12 atoms, 64 k-points, further k-points of its own for the field's response): 26 s on 16 vCPUs (AMD EPYC).", "r²SCAN DFPT Raman tensors and χ⁽²⁾ with their ground state (12 atoms, 56 k-points, 308-point k-mesh for the density and further k-points of its own for the field's response): 2.3 min on 16 vCPUs (AMD EPYC).", "Together these used 63 vCPU-minutes."]}}